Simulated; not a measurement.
{"formula": "NiPt9Al2", "space_group": "P4/mmm", "property": "relaxed structure and formation energy", "method": {"name": "r²SCAN", "program": "our DFT code", "known_error": "On magnetic metals in our tests, it missed measured formation enthalpies by 0.08 eV per atom and volumes by 2% on average. Its competing phases and elements may have used any of our builds. Put on one zero, their energies agreed within 0.13 meV per atom in nine of ten, but about one magnetic run in fifty ended in another state."}, "notes": ["A learned potential took the relaxation's first steps, and DFT finished it. No distortion of lower symmetry was looked for, except any that an order of spins or orbitals brings, so the crystal may be unstable against one.", "The values with spin–orbit coupling rest on a further run, with no atom moved and the spins started along c. All the others leave it out. In our tests on six compounds, our DFT code and VASP differed by 0.01 eV per atom on average in the coupling's effect on the formation energy.", "The hull is built from a list of measured and predicted phases of these elements, in the same method. Most of those were relaxed by a learned potential and then loosely by DFT, which in a few left the potential's cell as it was.", "In our tests the cohesive energies of 22 transition metals missed by 0.4 eV per atom on average, and a compound carries its elements' errors in proportion.", "The states at the Fermi level are averaged over about 0.1 eV.", "A label such as Pt1 counts that element's sites, in the structure's order.", "The formation energy is relative to ferromagnetic fcc Ni, fcc Pt and fcc Al.", "Our list of phases has no other structure of this formula, so none was compared.", "r²SCAN can give a metal moments that are too large, or that the real one lacks, and can choose the wrong order."], "caution": "Some of these results are doubtful; see the notes after them.", "structure": {"cell": {"a": 3.879, "c": 11.643}, "sites": [["Ni", "1a", 0, 0, 0], ["Pt", "1c", 0.5, 0.5, 0], ["Pt", "2e", 0, 0.5, 0.5], ["Pt", "2h", 0.5, 0.5, 0.3332], ["Pt", "4i", 0, 0.5, 0.1658], ["Al", "2g", 0, 0, 0.3306]], "relaxed_in": "r²SCAN", "before_relaxation": {"source": "a calculated one from the Alexandria database", "space_group": "P4/mmm", "cell": {"a": 3.913, "c": 11.73}, "sites": [["Ni", "1a", 0, 0, 0], ["Pt", "1c", 0.5, 0.5, 0], ["Pt", "2e", 0, 0.5, 0.5], ["Pt", "2h", 0.5, 0.5, 0.3334], ["Pt", "4i", 0, 0.5, 0.1661], ["Al", "2g", 0, 0, 0.33]]}}, "values": {"formation_energy_eV_per_atom": -0.492, "energy_above_hull_meV_per_atom": 33, "cohesive_energy_eV_per_atom": 5.74, "band_gap_eV": 0.0, "states_at_fermi_level_per_eV_per_atom": 0.9, "unenhanced_sommerfeld_coefficient_mJ_per_K2_per_mol_of_atoms": 2.12, "density_g_per_cm3": 17.71, "volume_Å3_per_atom": 14.6, "magnetic_order": "ferromagnetic", "kind_of_order_is_decided_in_this_method": false, "net_moment_μB_per_formula_unit": 1.91, "formation_energy_with_spin_orbit_eV_per_atom": -0.471, "band_gap_with_spin_orbit_eV": 0.0, "states_at_fermi_level_with_spin_orbit_per_eV_per_atom": 0.92, "dimensions_of_bonding": 3, "is_polar": false, "nearest_neighbours_Å": {"Pt–Al": 2.73, "Ni–Pt": 2.74, "Pt–Pt": 2.74}, "neighbours": {"Ni": "12 Pt at 2.74 Å [cuboctahedron]", "Pt1": "8 Pt at 2.74 Å and 4 Ni at 2.74 Å [cuboctahedron]", "Pt2": "8 Pt at 2.74 Å and 4 Al at 2.77 Å [cuboctahedron]", "Pt3": "4 Al at 2.74 Å and 8 Pt (4 at 2.74 and 4 at 2.75 Å) [cuboctahedron]", "Pt4": "2 Al at 2.73 Å, 2 Ni at 2.74 Å and 8 Pt (6 at 2.74 and 2 at 2.75 Å) [cuboctahedron]", "Al": "12 Pt (4 at 2.73, 4 at 2.74 and 4 at 2.77 Å) [cuboctahedron]"}, "shortest_distances_of_other_pairs_Å": {"Ni–Al": 3.85, "Ni–Ni": 3.88, "Al–Al": 3.88}, "lowest_mixture_of_other_formulas": [{"formula": "Pt3Al", "space_group": "P4/mbm", "share_of_atoms": 0.667, "formation_energy_eV_per_atom": -0.736, "structure_is_from": "the Materials Project"}, {"formula": "Ni2Pt7", "space_group": "P-31m", "share_of_atoms": 0.25, "formation_energy_eV_per_atom": -0.093, "structure_is_from": "Alexandria"}, {"formula": "NiPt2", "space_group": "I4/mmm", "share_of_atoms": 0.083, "formation_energy_eV_per_atom": -0.125, "structure_is_from": "Alexandria"}], "energy_above_that_mixture_meV_per_atom": 33}, "notes_on_the_results": {"notes": ["The relaxed crystal is itself among the listed phases, one from Alexandria.", "The magnetic order is undecided, since the lowest states are too close to rank with confidence.", "A distortion to a lower symmetry shifts atoms by up to 0.02 Å, which is averaged out in the structure that is given."]}, "run_times": {"relaxation_and_ground_state": ["The learned potential PET-OMat, first guess at the structure, which DFT may not use (12 atoms): 12 s on 4 vCPUs (Intel Xeon).", "Our DFT code, r²SCAN single point, 2 runs (12 atoms, spin-polarised): 24 s (50 k-points) and 1.7 min (256 k-points, light settings) on 4 vCPUs.", "Our DFT code, r²SCAN single point, 4 runs (spin-polarised): from 19 s (24 atoms, 128 k-points, light settings) to 35 s (12 atoms, 486 k-points) on 16 vCPUs (AMD EPYC), summing to 1.7 min.", "Our DFT code, r²SCAN relaxation (12 atoms, 200 k-points, spin-polarised, 5 steps): 1.7 min on 16 vCPUs (Intel Xeon).", "Our DFT code, r²SCAN single point (12 atoms, 256 k-points, light settings): 12 s on 4 vCPUs (Intel Xeon).", "Our DFT code, r²SCAN single point, 6 runs (spin-polarised): from 23 s (24 atoms, 128 k-points, light settings) to 60 s (24 atoms, 270 k-points) on 16 vCPUs (AMD EPYC), summing to 3.7 min.", "Our DFT code, r²SCAN relaxation, 3 runs (24 atoms, spin-polarised, 4 steps): from 47 s (120 k-points) to 89 s (270 k-points) on 16 vCPUs (AMD EPYC), summing to 3.2 min.", "Our DFT code, r²SCAN single point with band energies (12 atoms, 486 k-points, bands at 219 k-points, spin-polarised): 35 s on 16 vCPUs (AMD EPYC).", "Our DFT code, r²SCAN single point with density of states (12 atoms, 120 k-points, 960-point k-mesh for the density of states, spin-polarised): 24 s on 16 vCPUs (AMD EPYC).", "Our DFT code, r²SCAN+SOC single point with density of states (12 atoms, 120 k-points, 960-point k-mesh for the density of states): 83 s on 16 vCPUs (AMD EPYC).", "Together these used 3.6 vCPU-hours."]}}